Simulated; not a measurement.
{"material": "amorphous SiO₂/largely crystalline HfO₂ with an oxide layer of 50% Lu and 50% Sr", "family": "dipole layers between amorphous silica and largely crystalline hafnia", "design": {"dopant": "Sr", "codopant": "Lu", "share": 50}, "added_cations_1e14_per_cm2": {"Lu": 3.63, "Sr": 3.63}, "method": "Learned potentials made this structure. NEP89 quenched the two films, and PET-MAD relaxed them, and then, with every mass set to 25 u, melted the middle of the stack at 5000 K, held it at 3200 K for 4.5 ps, cooled it to 1400 K in 9 ps and then to 100 K, and relaxed it. r²SCAN at 500 eV (PAW, Γ point, dipole correction) then relaxed it for up to 12 steps, towards 0.12 eV/Å. Atoms tagged 0 stayed where the potentials put them, and those tagged 2 moved as one body. The undoped stacks' and crystalline oxides' values were calculated beforehand in the DFT code, with the same PAW files. A threshold shift is the vacuum step of a blank, which is the same stack with a layer of HfO₂, less this stack's.", "check_against_measurements": "This method missed its check: for six elements, differences between mean shifts were 0.32 V off, where 0.25 was allowed and predicting no change gives 0.44. That supports a large change's direction, and not its size. The other quantities are unchecked. No measured shift was compared for Lu. Measured with Sr alone, in other stacks: the most negative of five caps of unknown dose (Kirsch et al., Applied Physics Letters, 2008), whose shifts were 0.25 to 0.6 V in size (Sivasubramani et al., VLSI Symposium 2007).", "limits": "There is no silicon channel, gate metal or fixed charge, and the layer was put at the interface by hand. The potentials have no explicit long-range electrostatics. PET-MAD's energies favour large dipoles more than r²SCAN's do, so it probably exaggerates differences between layers. The slab's free faces can set its gap. The melt's height is fixed by an assumed volume for each oxide, which the added thickness mostly repeats.", "note": "This is one small glass. Its step scatters from glass to glass by 0.6 to 1.2 V, depending on the layer, so only the mean of many is a prediction. A state's shares are as the DFT code divides it among the atoms, and another division would give other shares.", "zero_of_the_shifts": "The blank only adds HfO₂ to HfO₂, which should shift nothing, yet its vacuum step lies 0.26 ± 0.05 V from that of the stack with no layer, for an unknown cause. So the zero of these shifts is unsure by about that much, and those from the blank were mostly more negative than the measured ones.", "threshold_shift_of_all_cells_V": {"mean": -0.801, "standard_error": 0.08, "cells": 128, "mean_from_the_stack_with_no_layer": -0.537}, "r2SCAN": {"vacuum_step_hafnia_less_silica_eV": 0.696, "slab_gap_eV": 2.956, "highest_filled_state_shares": {"Si": 0.0, "O": 0.94, "Hf": 0.02, "Sr": 0.03, "Lu": 0.0}, "lowest_empty_state_shares": {"Si": 0.32, "O": 0.66, "Hf": 0.0, "Sr": 0.01, "Lu": 0.01}, "threshold_shift_V": -1.547, "largest_force_left_eV_per_angstrom": 0.061, "dopants": {"Lu": {"effective_coordination_number": 5.58, "oxygen_bond_angstrom": 2.225, "share_of_its_oxygens_on_Si": 0.58, "share_of_its_oxygens_on_Hf": 0.42}, "Sr": {"effective_coordination_number": 5.47, "oxygen_bond_angstrom": 2.542, "share_of_its_oxygens_on_Si": 0.63, "share_of_its_oxygens_on_Hf": 0.47}}, "Si_O_Si_bridges": 40, "oxygens_on_one_Si": 15, "O_O_bonds": 0}, "structure_from_the_learned_potentials": {"cell_angstrom": [10.5, 10.5, 29.0], "elements": "Si O Si O O O O O O Si O O O O Si Si O Si O Si O O O O Si O Si Si O O Si O O Si Si Si O O O Si O Si O O O Si Si Si Si O O O O O O O O O O O Si Si O O Si O O Si O O O O O O O Hf Hf O O Hf O O O Hf O O Hf O Hf O O Hf O Hf O O Hf Hf O O Hf O O Hf O O O O Hf Hf Hf O O O O O Hf O Hf O O O O O O O O Hf Hf O O O Hf Hf Hf O O O O O O Hf Hf O Sr Sr Sr O O Lu O O O O Sr O Lu O O Lu Lu O", "tags": "000101000011010100011110011110011111011001010010000110010001110111100011112121111121212121212111112212112121222211122122222112111221221212221222111111111111111111", "positions_angstrom": [[9.522, 5.212, 6.45], [1.116, 10.161, 7.66], [8.882, 2.516, 6.443], [1.413, 8.329, 14.148], [2.77, 6.05, 5.617], [8.308, 2.957, 12.362], [8.828, 3.955, 5.666], [6.67, 3.954, 9.016], [2.35, 8.626, 5.735], [1.227, 9.735, 6.071], [1.53, 9.449, 16.553], [9.563, 5.188, 12.822], [7.623, 1.512, 6.176], [4.536, 8.239, 10.181], [9.323, 7.994, 6.39], [3.409, 4.439, 9.18], [2.025, 3.406, 5.355], [4.542, 7.228, 8.9], [2.175, 1.933, 7.406], [2.974, 0.266, 11.074], [8.436, 0.807, 10.915], [0.811, 1.8, 9.623], [2.643, 1.866, 11.527], [5.944, 7.46, 8.082], [6.15, 8.318, 6.702], [4.594, 0.178, 11.24], [10.184, 5.654, 16.764], [0.02, 8.187, 9.315], [2.753, 0.173, 9.479], [8.635, 5.38, 7.818], [1.447, 2.0, 5.948], [6.818, 9.414, 10.349], [6.223, 2.188, 10.904], [4.416, 4.822, 13.788], [9.405, 4.019, 11.786], [1.488, 2.796, 10.746], [1.71, 0.561, 5.228], [4.262, 3.095, 9.462], [5.41, 8.742, 12.673], [3.375, 7.465, 6.186], [9.518, 6.581, 5.607], [7.434, 1.698, 11.894], [7.717, 8.217, 6.282], [4.289, 5.749, 9.523], [3.365, 7.484, 7.811], [2.111, 4.739, 6.331], [0.774, 8.258, 15.62], [8.258, 4.146, 8.793], [6.875, 0.624, 7.342], [3.033, 4.495, 7.627], [9.944, 7.774, 7.896], [6.673, 0.948, 13.083], [0.37, 3.207, 11.81], [5.924, 9.937, 6.794], [8.842, 2.826, 8.041], [9.483, 9.187, 10.041], [4.935, 7.755, 5.73], [0.576, 4.932, 6.83], [10.242, 9.147, 5.701], [2.248, 9.798, 12.083], [8.163, 10.125, 9.819], [5.797, 2.677, 9.436], [5.98, 1.523, 8.334], [1.2, 7.599, 10.055], [5.415, 9.225, 11.153], [9.009, 4.32, 10.221], [0.866, 6.685, 16.091], [1.67, 0.915, 8.558], [10.326, 1.927, 6.071], [8.086, 10.448, 8.187], [2.109, 4.152, 10.12], [9.763, 8.76, 15.354], [3.269, 1.716, 17.388], [1.199, 8.781, 19.961], [1.402, 4.62, 23.768], [3.259, 1.898, 19.38], [8.407, 6.066, 22.238], [10.027, 8.529, 18.121], [8.786, 6.417, 16.471], [10.352, 7.134, 19.589], [10.198, 4.279, 15.949], [6.268, 6.424, 17.828], [6.65, 2.23, 21.762], [10.469, 2.707, 19.545], [1.395, 2.177, 23.705], [9.972, 1.382, 14.676], [3.15, 3.473, 23.344], [10.181, 1.398, 18.002], [6.652, 3.48, 23.348], [2.922, 10.096, 18.648], [4.905, 9.871, 23.764], [6.861, 2.721, 19.745], [10.148, 7.472, 21.747], [3.248, 8.314, 19.791], [8.644, 3.523, 19.567], [1.282, 1.078, 20.044], [6.335, 10.409, 18.88], [8.214, 8.363, 16.656], [6.655, 10.2, 21.951], [8.407, 9.878, 23.762], [8.82, 1.666, 16.153], [3.155, 4.944, 21.952], [3.301, 7.255, 18.204], [3.511, 10.377, 16.514], [10.151, 10.199, 21.941], [7.503, 8.798, 18.568], [3.149, 2.223, 21.756], [7.821, 10.401, 16.1], [4.905, 0.814, 22.242], [10.154, 8.726, 23.33], [1.402, 0.811, 22.23], [10.143, 2.226, 21.751], [4.991, 1.0, 20.114], [5.219, 8.858, 19.774], [6.584, 1.809, 18.053], [8.403, 2.184, 23.714], [4.905, 6.062, 22.241], [4.611, 3.499, 19.35], [3.156, 8.725, 23.334], [6.665, 7.478, 21.756], [3.158, 7.471, 21.752], [3.156, 10.196, 21.944], [4.899, 4.623, 23.772], [3.4, 6.02, 13.332], [4.007, 8.674, 15.233], [1.404, 7.43, 23.7], [4.379, 0.855, 14.844], [0.824, 10.086, 18.488], [6.558, 7.222, 19.546], [8.414, 7.434, 23.713], [6.654, 4.95, 21.959], [7.892, 0.922, 20.073], [8.402, 0.818, 22.236], [1.404, 6.057, 22.234], [3.272, 5.157, 19.044], [4.897, 2.18, 23.718], [1.843, 3.518, 19.323], [4.91, 7.43, 23.711], [8.404, 4.628, 23.769], [10.153, 4.944, 21.948], [8.431, 6.515, 20.113], [6.66, 8.728, 23.34], [10.15, 3.474, 23.34], [1.405, 9.871, 23.755], [5.089, 3.16, 16.518], [7.791, 5.011, 14.62], [10.443, 10.127, 13.289], [7.454, 2.905, 15.615], [10.479, 5.549, 18.335], [4.746, 6.844, 16.486], [5.315, 10.008, 17.142], [3.646, 5.003, 17.175], [6.693, 7.971, 15.487], [5.334, 5.351, 15.016], [1.223, 4.727, 14.153], [3.449, 3.538, 14.215], [6.061, 9.871, 14.803], [4.777, 6.204, 20.157], [1.642, 6.224, 20.152], [4.604, 2.072, 13.053], [3.31, 8.133, 13.305], [5.41, 4.027, 12.774]]}, "structure_after_r2SCAN": {"cell_angstrom": [10.5, 10.5, 29.0], "elements": "Si O Si O O O O O O Si O O O O Si Si O Si O Si O O O O Si O Si Si O O Si O O Si Si Si O O O Si O Si O O O Si Si Si Si O O O O O O O O O O O Si Si O O Si O O Si O O O O O O O Hf Hf O O Hf O O O Hf O O Hf O Hf O O Hf O Hf O O Hf Hf O O Hf O O Hf O O O O Hf Hf Hf O O O O O Hf O Hf O O O O O O O O Hf Hf O O O Hf Hf Hf O O O O O O Hf Hf O Sr Sr Sr O O Lu O O O O Sr O Lu O O Lu Lu O", "tags": "000101000011010100011110011110011111011001010010000110010001110111100011112121111121212121212111112212112121222211122122222112111221221212221222111111111111111111", "positions_angstrom": [[9.522, 5.212, 6.45], [1.116, 10.161, 7.66], [8.882, 2.516, 6.443], [1.182, 8.042, 13.814], [2.77, 6.05, 5.617], [8.259, 2.98, 12.27], [8.828, 3.955, 5.666], [6.67, 3.954, 9.016], [2.35, 8.626, 5.735], [1.227, 9.735, 6.071], [1.21, 9.292, 16.158], [9.526, 5.217, 12.758], [7.623, 1.512, 6.176], [4.492, 8.278, 10.126], [9.323, 7.994, 6.39], [3.406, 4.432, 9.187], [2.025, 3.406, 5.355], [4.542, 7.228, 8.9], [2.175, 1.933, 7.406], [2.94, 0.256, 11.007], [8.508, 0.78, 10.881], [0.785, 1.764, 9.615], [2.627, 1.844, 11.455], [5.944, 7.46, 8.082], [6.15, 8.318, 6.702], [4.552, 0.161, 11.229], [9.791, 5.488, 16.494], [-0.011, 8.102, 9.348], [2.819, 0.2, 9.4], [8.635, 5.38, 7.818], [1.447, 2.0, 5.948], [6.8, 9.426, 10.323], [6.262, 2.094, 10.846], [4.249, 4.771, 13.419], [9.399, 4.028, 11.755], [1.461, 2.783, 10.732], [1.71, 0.561, 5.228], [4.269, 3.095, 9.449], [5.347, 8.638, 12.581], [3.375, 7.465, 6.186], [9.518, 6.581, 5.607], [7.476, 1.648, 11.861], [7.717, 8.217, 6.282], [4.279, 5.753, 9.519], [3.365, 7.484, 7.811], [2.111, 4.739, 6.331], [0.492, 8.052, 15.267], [8.258, 4.146, 8.793], [6.875, 0.624, 7.342], [3.033, 4.495, 7.627], [9.944, 7.774, 7.896], [6.679, 0.817, 12.957], [0.341, 3.185, 11.787], [5.924, 9.937, 6.794], [8.842, 2.826, 8.041], [9.447, 9.109, 10.05], [4.935, 7.755, 5.73], [0.576, 4.932, 6.83], [10.242, 9.147, 5.701], [2.124, 9.758, 11.896], [8.167, 10.103, 9.81], [5.802, 2.677, 9.437], [5.98, 1.523, 8.334], [1.186, 7.501, 10.049], [5.392, 9.226, 11.117], [9.044, 4.344, 10.181], [0.501, 6.498, 15.818], [1.67, 0.915, 8.558], [10.326, 1.927, 6.071], [8.086, 10.448, 8.187], [2.082, 4.125, 10.078], [9.496, 8.569, 14.93], [2.908, 1.635, 16.962], [0.866, 8.695, 19.547], [1.047, 4.521, 23.345], [2.906, 1.803, 18.958], [8.052, 5.966, 21.815], [9.683, 8.445, 17.736], [8.434, 6.299, 16.189], [10.001, 7.05, 19.214], [9.799, 4.075, 15.731], [5.855, 6.1, 17.536], [6.295, 2.131, 21.339], [10.12, 2.638, 19.133], [1.04, 2.078, 23.282], [9.652, 1.283, 14.314], [2.796, 3.374, 22.921], [9.846, 1.324, 17.591], [6.297, 3.38, 22.925], [2.591, 10.014, 18.242], [4.55, 9.772, 23.342], [6.502, 2.622, 19.326], [9.794, 7.373, 21.324], [2.913, 8.189, 19.389], [8.281, 3.408, 19.143], [0.932, 0.99, 19.614], [6.023, 10.293, 18.518], [7.99, 8.303, 16.324], [6.3, 10.1, 21.528], [8.053, 9.778, 23.339], [8.52, 1.657, 15.787], [2.8, 4.844, 21.53], [2.965, 7.18, 17.765], [3.196, 10.273, 16.155], [9.796, 10.1, 21.518], [7.137, 8.633, 18.182], [2.795, 2.123, 21.334], [7.614, 10.317, 15.819], [4.55, 0.715, 21.819], [9.8, 8.627, 22.908], [1.048, 0.712, 21.807], [9.789, 2.127, 21.328], [4.654, 0.924, 19.68], [4.874, 8.75, 19.365], [6.274, 1.703, 17.641], [8.048, 2.085, 23.291], [4.55, 5.963, 21.818], [4.246, 3.421, 18.865], [2.801, 8.626, 22.912], [6.31, 7.379, 21.333], [2.803, 7.372, 21.329], [2.802, 10.096, 21.521], [4.544, 4.524, 23.35], [3.18, 5.9, 12.949], [3.712, 8.575, 14.91], [1.049, 7.33, 23.277], [4.137, 0.75, 14.514], [0.498, 10.002, 18.093], [6.198, 7.078, 19.151], [8.06, 7.335, 23.29], [6.299, 4.851, 21.536], [7.548, 0.806, 19.66], [8.048, 0.719, 21.813], [1.049, 5.958, 21.811], [2.89, 5.068, 18.584], [4.543, 2.081, 23.295], [1.506, 3.427, 18.902], [4.555, 7.331, 23.288], [8.049, 4.529, 23.346], [9.799, 4.845, 21.525], [8.082, 6.418, 19.705], [6.305, 8.628, 22.918], [9.795, 3.375, 22.917], [1.051, 9.772, 23.332], [4.762, 3.132, 16.215], [7.517, 4.956, 14.316], [10.27, 9.987, 13.025], [7.074, 2.784, 15.154], [10.099, 5.379, 18.055], [4.468, 6.766, 16.139], [5.002, 9.922, 16.773], [3.145, 4.922, 16.673], [6.387, 7.874, 15.275], [5.108, 5.319, 14.673], [1.171, 4.561, 14.22], [3.372, 3.448, 13.908], [5.819, 9.793, 14.597], [4.358, 6.135, 19.752], [1.321, 6.158, 19.719], [4.629, 2.021, 12.865], [3.092, 8.007, 12.996], [5.268, 4.054, 12.385]]}, "run_times": ["melt and quench of 2 cells with the learned potential PET-MAD, 64 runs (162 atoms): 1,963 to 6,374 s each on 4 vCPUs (AMD EPYC, Intel Xeon).", "r²SCAN relaxation, 128 runs (162 atoms): 132 to 959 s each on 16 vCPUs (AMD EPYC, Intel Xeon).", "HSE06 single point, 4 runs (162 atoms): 443 to 1,154 s each on 16 vCPUs (AMD EPYC, Intel Xeon)."]}